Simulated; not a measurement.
{"series": "Loss of a proton from Sc(III) with 1 × catecholate, at a net charge of q", "what_changes": "the net charge q, by protons", "about": "These values are gathered from the members' own records, and the series may have further members that aren't given here. A pair of members is compared in the methods that have both. The methods disagree on it if two put it in opposite orders, each by more than any stated margin, and it's otherwise too close to tell if one is within that margin. Signs are counted likewise. A percentage is null where the mean size is within the margin. Agreement between methods doesn't show that they're right.", "quantities": [{"quantity": "pKa, with 12 outer waters", "methods_and_checks": ["Single points in def2-TZVPD and SMD water, with any CCSD(T) in a local approximation (DLPNO) and near its basis limit, on B3LYP-D4's structures and vibrations of the lowest forms that a learned potential proposed, at 25 °C. Any CCSD(T) has ωB97M-V's outer waters. All methods share their arrangements, which scatter by about 6 kJ/mol a solute, so small differences between members may be chance. Against 183 pKa values of complexes and oxoacids that were measured, or follow from measured constants, ωB97M-V's values with 12 outer waters were 1.6 powers of ten off on average (26% of their mean size), with a mean error of −0.3. The other methods' average misses were: PBE0-D3(BJ) 2.2, r²SCAN-D4 2.6, CCSD(T) 2.1 (on 81). Between like-charged cases that differ only in the ion or the ligand, the 1548 changes were off by 55% of their measured mean size, and 90% of the 1221 of a power of ten or more had the right sign. Within one oxidation state, the 563 changes were off by 80% of their measured mean size, and 85% of the 362 of a power of ten or more had the right sign. The check of ωB97M-V, whose marks were 2 powers of ten, 50% and 85%, was missed. "], "members": [{"member": "q = +2", "note": "[Sc(C₆H₅O₂)(H₂O)₆]²⁺ ⇌ [Sc(C₆H₄O₂)(H₂O)₄]⁺ + 2 H₂O + H⁺.", "ωB97M-V": -2.8, "PBE0-D3(BJ)": -7.4, "r²SCAN-D4": -5.6}, {"member": "q = +1", "note": "[Sc(C₆H₄O₂)(H₂O)₄]⁺ ⇌ [Sc(C₆H₄O₂)(OH)(H₂O)₃] + H⁺.", "ωB97M-V": 7.1, "PBE0-D3(BJ)": 6.3, "r²SCAN-D4": 4.7, "CCSD(T)": 7.8}], "agreement": {"margin": 0.5, "all methods": {"on_each_member's_sign": {"agree": 2, "disagree": 0}, "on_each_pair's_order": {"agree": 1, "disagree": 0}}, "PBE0-D3(BJ) against ωB97M-V": {"on_each_member's_sign": {"agree": 2, "disagree": 0}, "on_each_pair's_order": {"agree": 1, "disagree": 0}, "mean_difference": -2.7, "mean_absolute_difference_as_percent_of_the_mean_size": 54.5, "mean_absolute_difference_in_changes_between_members_as_percent_of_their_mean_size": 38.4}, "r²SCAN-D4 against ωB97M-V": {"on_each_member's_sign": {"agree": 2, "disagree": 0}, "on_each_pair's_order": {"agree": 1, "disagree": 0}, "mean_difference": -2.6, "mean_absolute_difference_as_percent_of_the_mean_size": 52.5, "mean_absolute_difference_in_changes_between_members_as_percent_of_their_mean_size": 4.0}}}, {"quantity": "pKa, with no outer waters", "methods_and_checks": ["Single points in def2-TZVPD and SMD water, with any CCSD(T) in a local approximation (DLPNO) and near its basis limit, on B3LYP-D4's structures and vibrations of the lowest forms that a learned potential proposed, at 25 °C. Each species' form was chosen by ωB97M-V, allowing for outer waters, and so needn't be its lowest without them, or in another method. Against 184 pKa values of complexes and oxoacids that were measured, or follow from measured constants, ωB97M-V's values with no outer waters were 3.7 powers of ten off on average (61% of their mean size), with a mean error of −1.6. The other methods' average misses were: PBE0-D3(BJ) 3.7, r²SCAN-D4 3.6, LC-ωPBE-D3(BJ) 3.8, CCSD(T) 4.3 (on 98). Between like-charged cases that differ only in the ion or the ligand, the 1583 changes were off by 91% of their measured mean size, and 87% of the 1256 of a power of ten or more had the right sign. Within one oxidation state, the 564 changes were off by 118% of their measured mean size, and 85% of the 363 of a power of ten or more had the right sign. The check of ωB97M-V, whose marks were 2 powers of ten, 50% and 85%, was missed. "], "members": [{"member": "q = +2", "note": "[Sc(C₆H₅O₂)(H₂O)₆]²⁺ ⇌ [Sc(C₆H₄O₂)(H₂O)₄]⁺ + 2 H₂O + H⁺.", "ωB97M-V": -4.2, "PBE0-D3(BJ)": -2.6, "r²SCAN-D4": -2.7, "LC-ωPBE-D3(BJ)": -3.2}, {"member": "q = +1", "note": "[Sc(C₆H₄O₂)(H₂O)₄]⁺ ⇌ [Sc(C₆H₄O₂)(OH)(H₂O)₃] + H⁺.", "ωB97M-V": 4.4, "PBE0-D3(BJ)": 7.0, "r²SCAN-D4": 5.4, "LC-ωPBE-D3(BJ)": 7.3, "CCSD(T)": 6.7}], "agreement": {"margin": 0.5, "all methods": {"on_each_member's_sign": {"agree": 2, "disagree": 0}, "on_each_pair's_order": {"agree": 1, "disagree": 0}}, "PBE0-D3(BJ) against ωB97M-V": {"on_each_member's_sign": {"agree": 2, "disagree": 0}, "on_each_pair's_order": {"agree": 1, "disagree": 0}, "mean_difference": 2.1, "mean_absolute_difference_as_percent_of_the_mean_size": 48.8, "mean_absolute_difference_in_changes_between_members_as_percent_of_their_mean_size": 11.6}, "r²SCAN-D4 against ωB97M-V": {"on_each_member's_sign": {"agree": 2, "disagree": 0}, "on_each_pair's_order": {"agree": 1, "disagree": 0}, "mean_difference": 1.25, "mean_absolute_difference_as_percent_of_the_mean_size": 29.1, "mean_absolute_difference_in_changes_between_members_as_percent_of_their_mean_size": 5.8}, "LC-ωPBE-D3(BJ) against ωB97M-V": {"on_each_member's_sign": {"agree": 2, "disagree": 0}, "on_each_pair's_order": {"agree": 1, "disagree": 0}, "mean_difference": 1.95, "mean_absolute_difference_as_percent_of_the_mean_size": 45.3, "mean_absolute_difference_in_changes_between_members_as_percent_of_their_mean_size": 22.1}}}]}